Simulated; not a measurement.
{"formula": "CrNiRuAl", "space_group": "F-43m", "property": "Mössbauer parameters", "of": {"nucleus": "99Ru"}, "method": {"name": "r²SCAN", "program": "dft", "known_error": "In our tests its isomer shifts missed 11 measured ones by 0.06 mm/s on average, of a range of 1.9."}, "notes": ["The parameters are for atoms at rest. Velocities are for the γ ray of 89.4 keV.", "The hyperfine field rests on the calculated magnetic order, leaves out its orbital and dipolar parts, which can be as large, and isn't given as a value. In our tests on two oxides, with parallel spins, it was 0.9 and 2.9 times the measured one.", "The isomer shift is against Ru metal, from the density at the nucleus by a straight line that is fitted to the measured shifts of 11 sites. Four of those are complex ions, which we calculated in salts of our own choice.", "The remaining notes are on the crystal's structure and ground state.", "r²SCAN puts the magnetic metals Cr, Fe and Co too low in energy beside many of their compounds, so one that has been made can seem unstable, most of all where that element is among its competing phases.", "r²SCAN can give a metal moments that are too large, or that the real one lacks, and can choose the wrong order."], "structure": {"cell": {"a": 5.863}, "sites": [["Cr", "4a", 0, 0, 0], ["Ni", "4c", 0.25, 0.25, 0.25], ["Ru", "4d", 0.75, 0.75, 0.75], ["Al", "4b", 0.5, 0.5, 0.5]], "relaxed_in": "r²SCAN", "starting_structure": "a calculated one from the Open Quantum Materials Database"}, "values": {"sites": {"Ru": {"isomer_shift_mm_per_s": -0.15, "quadrupole_coupling_mm_per_s": 0, "contact_hyperfine_field_T": null}}}, "ground_state": {"method": "r²SCAN", "program": "dft", "energy_above_hull_meV_per_atom": 51, "magnetic_order": "ferromagnetic"}, "notes_on_the_results": {"notes": ["At Ru the calculation gives a contact hyperfine field of −5.5 T, counted as positive along the crystal's net spin moment.", "By Löwdin's projections, Ru's d orbitals hold 7.56 electrons. These counts move charge from anions to cations, so they compare only between sites with like neighbours, and to about 0.03 electron."]}, "run_times": {"this_property": ["r²SCAN single point with electric field gradients (4 atoms, 27×27×27 k-mesh, spin-polarised): 71 s on 16 vCPUs (Intel Xeon).", "r²SCAN single point with electric field gradients (4 atoms, 20×20×20 k-mesh, spin-polarised): 2.3 min on 4 vCPUs (Intel Xeon).", "r²SCAN single point (4 atoms, 16×16×16 k-mesh, spin-polarised): 84 s on 4 vCPUs (Intel Xeon).", "Together these used 34 vCPU-minutes."]}}